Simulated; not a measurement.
{"material": "amorphous Si₀.₅Y₀.₅O₁.₅N₀.₁₇ on 4H-SiC", "family": "amorphous insulators on GaN and silicon carbide", "design": {"channel": "4H-SiC", "host": "Si", "guest": "Y", "share": 0.5, "nitrogen": 0.1}, "what": "one periodic stack of amorphous Si₀.₅Y₀.₅O₁.₅N₀.₁₇ and 4H-SiC(0001), with two interfaces", "formula": "Y19C120H24N7O68Si139", "method": "Quenched from the melt with the learned potential PET-MAD, and partly relaxed in r²SCAN with the channel's inner planes held. The barriers use this stack's line-up, HSE06 edges for the channel, and dielectric-dependent PBE0 edges for the vibrating glass. The channel is two mirrored halves, whose backs are capped with hydrogen and face each other across a gap.", "check_against_measurements": {"summary": "Barriers for holes were compared with 18 photoemission values from three groups, mostly of simple oxides on GaN. A change of insulator within one group's values was 0.63 eV off, against 1.03 eV for predicting no change, but among the metal oxides alone it was hardly better than predicting no change. Barriers for electrons failed the same check (1.6 eV off, no better than no change), and oxynitrides, the interface's own dipole and the other properties are unchecked.", "properties": {"barrier for holes": {"bar": "missed, with an error in a change of 0.63 eV, where 0.5 was allowed and predicting no change gives 1.03", "least_change_taken_as_resolved": "0.65 eV"}}, "failed": {"barrier for electrons": "an error in a change of 1.63 eV, against a bar of 0.50 and 1.60 for predicting no change"}}, "known_limit": "Against 12 measured cases on GaN and SiC, ten of this method's conduction edges were within about 0.8 eV, as often high as low. MgO's was about 3 eV too low, and that of an oxide of Al and Ti 1.5 eV too high. So a change in the barrier for electrons between insulators was no better than predicting none.", "caveats": ["By our own rule, a cell is partly crystallised if its cations' strongest Bragg peak is over half a perfect crystal's. Glassy ones have 0.15 to 0.4 of it, and some lie between.", "The hybrid's gaps of these glasses can miss those of real films by about 2 eV either way. Silica's is 9.9 eV against a measured 8.9 (Afanas'ev and Stesmans, 2000), and MgO's barriers on GaN are 2.3 eV for holes and 0.1 for electrons, against a measured 1.2 and 2.8 (Supardan and colleagues, 2019)."], "against_photoemission": "This very pair wasn't compared. In the check's SiO₂ on 4H-SiC, the insulator's conduction edge over the channel's valence edge is 0.13 eV above one group's measured value, and the barrier for holes is 0.88 eV above one group's measured value. Nitrogen moves the valence edge, and this design may miss by another amount.", "quench_ps": 13.8, "partly_crystallised": false, "strongest_bragg_peak_of_the_cations": 0.289, "barriers_ev": {"electrons": 0.441, "holes": 2.929}, "r2scan_gap_at_one_k_point_ev": 1.868, "largest_force_left_ev_angstrom": 0.076, "structure_from_learned_potential": {"lattice_angstrom": [[9.228, 5.328, 0.0], [-9.228, 5.328, 0.0], [0.0, 0.0, 45.67]], "sites_fractional": [["Si", 0.0031, 0.5088, 0.6], ["Si", 0.1683, 0.8362, 0.5988], ["Si", 0.9976, 0.0, 0.5994], ["Si", 0.1657, 0.3399, 0.6001], ["Si", 0.3348, 0.6724, 0.5991], ["Si", 0.3224, 0.1664, 0.6035], ["Si", 0.5008, 0.5035, 0.5999], ["Si", 0.6664, 0.8359, 0.6011], ["Si", 0.5015, 0.0047, 0.6028], ["Si", 0.6645, 0.3387, 0.6025], ["Si", 0.8318, 0.6695, 0.6001], ["Si", 0.8397, 0.1732, 0.6021], ["C", 0.168, 0.6702, 0.5846], ["C", 0.3352, 0.0056, 0.5877], ["C", 0.163, 0.1703, 0.5867], ["C", 0.334, 0.5037, 0.5869], ["C", 0.5014, 0.8392, 0.5869], ["C", 0.4943, 0.3317, 0.5873], ["C", 0.6668, 0.6707, 0.5858], ["C", 0.833, 0.0043, 0.587], ["C", 0.6697, 0.1713, 0.589], ["C", 0.8332, 0.5027, 0.5869], ["C", 0.9996, 0.8345, 0.5863], ["C", 0.9994, 0.3387, 0.5867], ["Si", 0.1667, 0.6671, 0.5443], ["Si", 0.3345, 0.0016, 0.5458], ["Si", 0.1666, 0.1676, 0.5453], ["Si", 0.3336, 0.5004, 0.5451], ["Si", 0.5002, 0.8348, 0.5454], ["Si", 0.4985, 0.3323, 0.5459], ["Si", 0.6667, 0.6673, 0.545], ["Si", 0.8331, 0.001, 0.5454], ["Si", 0.6673, 0.1675, 0.5462], ["Si", 0.833, 0.5002, 0.5454], ["Si", 0.9996, 0.8331, 0.5449], ["Si", 0.9992, 0.3338, 0.5451], ["C", 0.1667, 0.5, 0.5312], ["C", 0.3333, 0.8333, 0.5312], ["C", 0.1667, 1.0, 0.5312], ["C", 0.3333, 0.3333, 0.5312], ["C", 0.5, 0.6667, 0.5312], ["C", 0.5, 0.1667, 0.5312], ["C", 0.6667, 0.5, 0.5312], ["C", 0.8333, 0.8333, 0.5312], ["C", 0.6667, 1.0, 0.5312], ["C", 0.8333, 0.3333, 0.5312], ["C", 0.0, 0.6667, 0.5312], ["C", 0.0, 0.1667, 0.5312], ["Si", 0.1667, 0.5, 0.4898], ["Si", 0.3333, 0.8333, 0.4898], ["Si", 0.1667, 1.0, 0.4898], ["Si", 0.3333, 0.3333, 0.4898], ["Si", 0.5, 0.6667, 0.4898], ["Si", 0.5, 0.1667, 0.4898], ["Si", 0.6667, 0.5, 0.4898], ["Si", 0.8333, 0.8333, 0.4898], ["Si", 0.6667, 1.0, 0.4898], ["Si", 0.8333, 0.3333, 0.4898], ["Si", 0.0, 0.6667, 0.4898], ["Si", 0.0, 0.1667, 0.4898], ["C", 0.1667, 0.6667, 0.476], ["C", 0.3333, 0.0, 0.476], ["C", 0.1667, 0.1667, 0.476], ["C", 0.3333, 0.5, 0.476], ["C", 0.5, 0.8333, 0.476], ["C", 0.5, 0.3333, 0.476], ["C", 0.6667, 0.6667, 0.476], ["C", 0.8333, 0.0, 0.476], ["C", 0.6667, 0.1667, 0.476], ["C", 0.8333, 0.5, 0.476], ["C", 0.0, 0.8333, 0.476], ["C", 0.0, 0.3333, 0.476], ["Si", 0.1667, 0.6667, 0.4346], ["Si", 0.3333, 0.0, 0.4346], ["Si", 0.1667, 0.1667, 0.4346], ["Si", 0.3333, 0.5, 0.4346], ["Si", 0.5, 0.8333, 0.4346], ["Si", 0.5, 0.3333, 0.4346], ["Si", 0.6667, 0.6667, 0.4346], ["Si", 0.8333, 0.0, 0.4346], ["Si", 0.6667, 0.1667, 0.4346], ["Si", 0.8333, 0.5, 0.4346], ["Si", 0.0, 0.8333, 0.4346], ["Si", 0.0, 0.3333, 0.4346], ["C", 1.0, 0.5, 0.421], ["C", 0.1667, 0.8333, 0.421], ["C", 0.0, 0.0, 0.421], ["C", 0.1667, 0.3333, 0.421], ["C", 0.3333, 0.6667, 0.421], ["C", 0.3333, 0.1667, 0.421], ["C", 0.5, 0.5, 0.421], ["C", 0.6667, 0.8333, 0.421], ["C", 0.5, 1.0, 0.421], ["C", 0.6667, 0.3333, 0.421], ["C", 0.8333, 0.6667, 0.421], ["C", 0.8333, 0.1667, 0.421], ["Si", 1.0, 0.5, 0.3795], ["Si", 0.1667, 0.8333, 0.3795], ["Si", 0.0, 0.0, 0.3795], ["Si", 0.1667, 0.3333, 0.3795], ["Si", 0.3333, 0.6667, 0.3795], ["Si", 0.3333, 0.1667, 0.3795], ["Si", 0.5, 0.5, 0.3795], ["Si", 0.6667, 0.8333, 0.3795], ["Si", 0.5, 1.0, 0.3795], ["Si", 0.6667, 0.3333, 0.3795], ["Si", 0.8333, 0.6667, 0.3795], ["Si", 0.8333, 0.1667, 0.3795], ["C", 0.1667, 0.6667, 0.3657], ["C", 0.3333, 0.0, 0.3657], ["C", 0.1667, 0.1667, 0.3657], ["C", 0.3333, 0.5, 0.3657], ["C", 0.5, 0.8333, 0.3657], ["C", 0.5, 0.3333, 0.3657], ["C", 0.6667, 0.6667, 0.3657], ["C", 0.8333, 0.0, 0.3657], ["C", 0.6667, 0.1667, 0.3657], ["C", 0.8333, 0.5, 0.3657], ["C", 0.0, 0.8333, 0.3657], ["C", 0.0, 0.3333, 0.3657], ["H", 0.1667, 0.6667, 0.3423], ["H", 0.3333, 0.0, 0.3423], ["H", 0.1667, 0.1667, 0.3423], ["H", 0.3333, 0.5, 0.3423], ["H", 0.5, 0.8333, 0.3423], ["H", 0.5, 0.3333, 0.3423], ["H", 0.6667, 0.6667, 0.3423], ["H", 0.8333, 0.0, 0.3423], ["H", 0.6667, 0.1667, 0.3423], ["H", 0.8333, 0.5, 0.3423], ["H", 0.0, 0.8333, 0.3423], ["H", 0.0, 0.3333, 0.3423], ["Si", 0.0019, 0.4985, 0.0002], ["Si", 0.1691, 0.832, 0.9998], ["Si", 0.9965, 0.9974, 0.9996], ["Si", 0.1713, 0.3397, 0.0015], ["Si", 0.3365, 0.6664, 0.0001], ["Si", 0.3297, 0.1673, 0.0003], ["Si", 0.4954, 0.4987, 0.9994], ["Si", 0.6686, 0.8362, 0.9995], ["Si", 0.5002, 0.0049, 0.9991], ["Si", 0.6638, 0.3335, 0.9999], ["Si", 0.8332, 0.6693, 0.0039], ["Si", 0.8387, 0.1685, 0.9987], ["C", 0.1691, 0.6665, 0.0134], ["C", 0.3329, 0.0009, 0.0135], ["C", 0.1625, 0.166, 0.0132], ["C", 0.336, 0.5032, 0.0152], ["C", 0.5009, 0.837, 0.0125], ["C", 0.4984, 0.3342, 0.0136], ["C", 0.6631, 0.6659, 0.014], ["C", 0.8341, 0.0007, 0.014], ["C", 0.6691, 0.1688, 0.0126], ["C", 0.833, 0.4999, 0.0136], ["C", 0.0038, 0.8357, 0.0142], ["C", 0.0019, 0.3342, 0.0143], ["Si", 0.1674, 0.6666, 0.055], ["Si", 0.3333, 1.0, 0.0549], ["Si", 0.1652, 0.1661, 0.055], ["Si", 0.334, 0.5008, 0.0558], ["Si", 0.5003, 0.8342, 0.0546], ["Si", 0.4998, 0.3338, 0.055], ["Si", 0.6651, 0.6662, 0.0553], ["Si", 0.8337, 0.0004, 0.055], ["Si", 0.6671, 0.1668, 0.0546], ["Si", 0.833, 0.4993, 0.0553], ["Si", 0.0013, 0.8345, 0.0555], ["Si", 0.0001, 0.3332, 0.0552], ["C", 0.1667, 0.5, 0.0688], ["C", 0.3333, 0.8333, 0.0688], ["C", 0.1667, 1.0, 0.0688], ["C", 0.3333, 0.3333, 0.0688], ["C", 0.5, 0.6667, 0.0688], ["C", 0.5, 0.1667, 0.0688], ["C", 0.6667, 0.5, 0.0688], ["C", 0.8333, 0.8333, 0.0688], ["C", 0.6667, 1.0, 0.0688], ["C", 0.8333, 0.3333, 0.0688], ["C", 0.0, 0.6667, 0.0688], ["C", 0.0, 0.1667, 0.0688], ["Si", 0.1667, 0.5, 0.1103], ["Si", 0.3333, 0.8333, 0.1103], ["Si", 0.1667, 1.0, 0.1103], ["Si", 0.3333, 0.3333, 0.1103], ["Si", 0.5, 0.6667, 0.1103], ["Si", 0.5, 0.1667, 0.1103], ["Si", 0.6667, 0.5, 0.1103], ["Si", 0.8333, 0.8333, 0.1103], ["Si", 0.6667, 1.0, 0.1103], ["Si", 0.8333, 0.3333, 0.1103], ["Si", 0.0, 0.6667, 0.1103], ["Si", 0.0, 0.1667, 0.1103], ["C", 0.1667, 0.6667, 0.1241], ["C", 0.3333, 0.0, 0.1241], ["C", 0.1667, 0.1667, 0.1241], ["C", 0.3333, 0.5, 0.1241], ["C", 0.5, 0.8333, 0.1241], ["C", 0.5, 0.3333, 0.1241], ["C", 0.6667, 0.6667, 0.1241], ["C", 0.8333, 0.0, 0.1241], ["C", 0.6667, 0.1667, 0.1241], ["C", 0.8333, 0.5, 0.1241], ["C", 0.0, 0.8333, 0.1241], ["C", 0.0, 0.3333, 0.1241], ["Si", 0.1667, 0.6667, 0.1654], ["Si", 0.3333, 0.0, 0.1654], ["Si", 0.1667, 0.1667, 0.1654], ["Si", 0.3333, 0.5, 0.1654], ["Si", 0.5, 0.8333, 0.1654], ["Si", 0.5, 0.3333, 0.1654], ["Si", 0.6667, 0.6667, 0.1654], ["Si", 0.8333, 0.0, 0.1654], ["Si", 0.6667, 0.1667, 0.1654], ["Si", 0.8333, 0.5, 0.1654], ["Si", 0.0, 0.8333, 0.1654], ["Si", 0.0, 0.3333, 0.1654], ["C", 1.0, 0.5, 0.1791], ["C", 0.1667, 0.8333, 0.1791], ["C", 0.0, 0.0, 0.1791], ["C", 0.1667, 0.3333, 0.1791], ["C", 0.3333, 0.6667, 0.1791], ["C", 0.3333, 0.1667, 0.1791], ["C", 0.5, 0.5, 0.1791], ["C", 0.6667, 0.8333, 0.1791], ["C", 0.5, 1.0, 0.1791], ["C", 0.6667, 0.3333, 0.1791], ["C", 0.8333, 0.6667, 0.1791], ["C", 0.8333, 0.1667, 0.1791], ["Si", 1.0, 0.5, 0.2205], ["Si", 0.1667, 0.8333, 0.2205], ["Si", 0.0, 0.0, 0.2205], ["Si", 0.1667, 0.3333, 0.2205], ["Si", 0.3333, 0.6667, 0.2205], ["Si", 0.3333, 0.1667, 0.2205], ["Si", 0.5, 0.5, 0.2205], ["Si", 0.6667, 0.8333, 0.2205], ["Si", 0.5, 1.0, 0.2205], ["Si", 0.6667, 0.3333, 0.2205], ["Si", 0.8333, 0.6667, 0.2205], ["Si", 0.8333, 0.1667, 0.2205], ["C", 0.1667, 0.6667, 0.2343], ["C", 0.3333, 0.0, 0.2343], ["C", 0.1667, 0.1667, 0.2343], ["C", 0.3333, 0.5, 0.2343], ["C", 0.5, 0.8333, 0.2343], ["C", 0.5, 0.3333, 0.2343], ["C", 0.6667, 0.6667, 0.2343], ["C", 0.8333, 0.0, 0.2343], ["C", 0.6667, 0.1667, 0.2343], ["C", 0.8333, 0.5, 0.2343], ["C", 0.0, 0.8333, 0.2343], ["C", 0.0, 0.3333, 0.2343], ["H", 0.1667, 0.6667, 0.2578], ["H", 0.3333, 0.0, 0.2578], ["H", 0.1667, 0.1667, 0.2578], ["H", 0.3333, 0.5, 0.2578], ["H", 0.5, 0.8333, 0.2578], ["H", 0.5, 0.3333, 0.2578], ["H", 0.6667, 0.6667, 0.2578], ["H", 0.8333, 0.0, 0.2578], ["H", 0.6667, 0.1667, 0.2578], ["H", 0.8333, 0.5, 0.2578], ["H", 0.0, 0.8333, 0.2578], ["H", 0.0, 0.3333, 0.2578], ["O", 0.3491, 0.6569, 0.9636], ["O", 0.0634, 0.0971, 0.8955], ["Y", 0.854, 0.0609, 0.8599], ["Si", 0.1806, 0.6833, 0.6478], ["O", 0.8374, 0.2037, 0.7378], ["N", 0.3338, 0.1247, 0.7707], ["Y", 0.4703, 0.0433, 0.8568], ["Y", 0.8047, 0.7884, 0.7945], ["Y", 0.2221, 0.6126, 0.8806], ["Si", 0.0189, 0.8898, 0.7121], ["Si", 0.5866, 0.4612, 0.7903], ["O", 0.8955, 0.6992, 0.8289], ["Y", 0.051, 0.564, 0.7125], ["O", 0.0172, 0.3679, 0.6878], ["O", 0.3079, 0.0529, 0.8277], ["N", 0.6846, 0.838, 0.9624], ["O", 0.8374, 0.687, 0.9677], ["O", 0.6317, 0.5866, 0.8744], ["O", 0.7528, 0.3863, 0.8998], ["O", 0.5847, 0.0995, 0.9037], ["O", 0.3173, 0.7985, 0.9149], ["Si", 0.8233, 0.8198, 0.9499], ["O", 0.5999, 0.2003, 0.7487], ["O", 0.7142, 0.9167, 0.8202], ["Si", 0.6641, 0.5168, 0.6493], ["Si", 0.1955, 0.5674, 0.7792], ["Si", 0.4282, 0.1469, 0.8029], ["O", 0.8776, 0.2132, 0.8992], ["O", 0.6701, 0.7111, 0.7514], ["O", 0.2223, 0.9804, 0.9182], ["O", 0.5194, 0.515, 0.6355], ["N", 0.2886, 0.1479, 0.641], ["O", 0.1963, 0.365, 0.966], ["Y", 0.4845, 0.1853, 0.6667], ["Y", 0.4703, 0.1814, 0.9346], ["Si", 0.7302, 0.2502, 0.722], ["O", 0.0559, 0.9264, 0.791], ["O", 0.3215, 0.6795, 0.6348], ["O", 0.1832, 0.441, 0.8025], ["Y", 0.6664, 0.9827, 0.6682], ["O", 0.8121, 0.4247, 0.7217], ["Si", 0.7422, 0.2343, 0.8906], ["N", 0.5264, 0.323, 0.8151], ["O", 0.1141, 0.9443, 0.6831], ["O", 0.4137, 0.2189, 0.7112], ["O", 0.561, 0.5818, 0.808], ["O", 0.8123, 0.6564, 0.636], ["N", 0.6572, 0.3587, 0.6394], ["Y", 0.0347, 0.2246, 0.9327], ["O", 0.1471, 0.49, 0.7471], ["O", 0.1084, 0.196, 0.7766], ["O", 0.5207, 0.4002, 0.7567], ["Y", 0.7135, 0.0836, 0.7789], ["O", 0.1531, 0.3509, 0.6359], ["O", 0.4906, 0.6445, 0.9186], ["O", 0.0251, 0.5739, 0.8547], ["O", 0.9948, 0.989, 0.635], ["Y", 0.4389, 0.4111, 0.8532], ["Y", 0.7338, 0.5783, 0.7255], ["O", 0.0431, 0.6829, 0.9138], ["Si", 0.6416, 0.7049, 0.8988], ["O", 0.9963, 0.494, 0.9649], ["O", 0.6572, 0.1658, 0.6927], ["N", 0.0642, 0.1613, 0.6802], ["Y", 0.8837, 0.4755, 0.8147], ["Y", 0.0524, 0.2402, 0.7242], ["Si", 0.1865, 0.8172, 0.9286], ["O", 0.3445, 0.8147, 0.849], ["O", 0.8512, 0.8583, 0.7098], ["O", 0.0788, 0.616, 0.7913], ["Y", 0.8466, 0.5187, 0.9404], ["Y", 0.4731, 0.7296, 0.823], ["O", 0.9899, 0.7359, 0.7253], ["O", 0.4963, 0.0142, 0.9628], ["O", 0.8213, 0.9691, 0.7615], ["O", 0.9761, 0.9716, 0.9624], ["Si", 0.1259, 0.0677, 0.6589], ["O", 0.3495, 0.1803, 0.882], ["O", 0.9038, 0.2686, 0.7994], ["O", 0.17, 0.8196, 0.6345], ["O", 0.8604, 0.1732, 0.9636], ["O", 0.7602, 0.5414, 0.7828], ["O", 0.1708, 0.8207, 0.9637], ["O", 0.353, 0.706, 0.7843], ["O", 0.5329, 0.0739, 0.806], ["Si", 0.3498, 0.5222, 0.9443], ["O", 0.3245, 0.1696, 0.9652], ["O", 0.6522, 0.5265, 0.6841], ["O", 0.7215, 0.1892, 0.8558], ["O", 0.6607, 0.8617, 0.8871], ["O", 0.0955, 0.0299, 0.7359], ["Si", 0.7353, 0.8639, 0.7333], ["O", 0.6353, 0.9056, 0.7153], ["Y", 0.5448, 0.8829, 0.9314], ["Si", 0.1786, 0.0439, 0.8885], ["Si", 0.0254, 0.2721, 0.66], ["O", 0.0321, 0.5352, 0.636], ["O", 0.8665, 0.183, 0.6402], ["Si", 0.459, 0.2307, 0.7439], ["O", 0.229, 0.4546, 0.9171], ["O", 0.1971, 0.6994, 0.6823], ["O", 0.47, 0.4916, 0.9631], ["O", 0.6671, 0.8443, 0.6363], ["O", 0.1021, 0.9006, 0.8673], ["O", 0.3567, 0.5546, 0.8549], ["O", 0.6563, 0.338, 0.9635], ["Si", 0.0599, 0.2705, 0.8039], ["Si", 0.1487, 0.0638, 0.77], ["N", 0.8018, 0.7463, 0.916], ["Y", 0.8989, 0.6764, 0.876], ["Y", 0.1412, 0.8171, 0.8231], ["O", 0.0494, 0.1906, 0.8341], ["O", 0.5134, 0.0165, 0.6394]]}, "structure_after_r2scan": {"lattice_angstrom": [[9.228, 5.328, 0.0], [-9.228, 5.328, 0.0], [0.0, 0.0, 45.67]], "sites_fractional": [["Si", 0.0022, 0.5055, 0.5995], ["Si", 0.1679, 0.8329, 0.5985], ["Si", 0.9981, 0.9972, 0.599], ["Si", 0.1653, 0.3365, 0.5998], ["Si", 0.3341, 0.6693, 0.5987], ["Si", 0.323, 0.1633, 0.603], ["Si", 0.5008, 0.5012, 0.5995], ["Si", 0.6662, 0.8327, 0.6003], ["Si", 0.5017, 0.0013, 0.6023], ["Si", 0.6643, 0.3356, 0.6017], ["Si", 0.8312, 0.6663, 0.5997], ["Si", 0.8397, 0.1697, 0.6017], ["C", 0.1675, 0.6675, 0.5844], ["C", 0.3351, 0.0026, 0.5875], ["C", 0.1632, 0.1679, 0.5865], ["C", 0.3337, 0.5011, 0.5869], ["C", 0.5009, 0.836, 0.5867], ["C", 0.4944, 0.3298, 0.587], ["C", 0.6667, 0.6681, 0.5855], ["C", 0.8334, 0.0015, 0.5868], ["C", 0.6698, 0.1685, 0.5888], ["C", 0.8331, 0.5003, 0.5866], ["C", 0.9995, 0.8318, 0.5862], ["C", 0.9993, 0.3362, 0.5866], ["Si", 0.1667, 0.6667, 0.5442], ["Si", 0.3345, 0.001, 0.5457], ["Si", 0.1667, 0.1672, 0.5452], ["Si", 0.3335, 0.4999, 0.5451], ["Si", 0.5001, 0.8342, 0.5453], ["Si", 0.4983, 0.3318, 0.5457], ["Si", 0.6667, 0.6669, 0.5448], ["Si", 0.8332, 0.0006, 0.5453], ["Si", 0.6674, 0.167, 0.5461], ["Si", 0.8331, 0.4998, 0.5452], ["Si", 0.9995, 0.8324, 0.5448], ["Si", 0.9991, 0.3333, 0.5451], ["C", 0.1667, 0.5, 0.5312], ["C", 0.3333, 0.8333, 0.5312], ["C", 0.1667, 1.0, 0.5312], ["C", 0.3333, 0.3333, 0.5312], ["C", 0.5, 0.6667, 0.5312], ["C", 0.5, 0.1667, 0.5312], ["C", 0.6667, 0.5, 0.5312], ["C", 0.8333, 0.8333, 0.5312], ["C", 0.6667, 1.0, 0.5312], ["C", 0.8333, 0.3333, 0.5312], ["C", 0.0, 0.6667, 0.5312], ["C", 0.0, 0.1667, 0.5312], ["Si", 0.1667, 0.5, 0.4898], ["Si", 0.3333, 0.8333, 0.4898], ["Si", 0.1667, 1.0, 0.4898], ["Si", 0.3333, 0.3333, 0.4898], ["Si", 0.5, 0.6667, 0.4898], ["Si", 0.5, 0.1667, 0.4898], ["Si", 0.6667, 0.5, 0.4898], ["Si", 0.8333, 0.8333, 0.4898], ["Si", 0.6667, 1.0, 0.4898], ["Si", 0.8333, 0.3333, 0.4898], ["Si", 0.0, 0.6667, 0.4898], ["Si", 0.0, 0.1667, 0.4898], ["C", 0.1667, 0.6667, 0.476], ["C", 0.3333, 0.0, 0.476], ["C", 0.1667, 0.1667, 0.476], ["C", 0.3333, 0.5, 0.476], ["C", 0.5, 0.8333, 0.476], ["C", 0.5, 0.3333, 0.476], ["C", 0.6667, 0.6667, 0.476], ["C", 0.8333, 0.0, 0.476], ["C", 0.6667, 0.1667, 0.476], ["C", 0.8333, 0.5, 0.476], ["C", 0.0, 0.8333, 0.476], ["C", 0.0, 0.3333, 0.476], ["Si", 0.1667, 0.6667, 0.4346], ["Si", 0.3333, 0.0, 0.4346], ["Si", 0.1667, 0.1667, 0.4346], ["Si", 0.3333, 0.5, 0.4346], ["Si", 0.5, 0.8333, 0.4346], ["Si", 0.5, 0.3333, 0.4346], ["Si", 0.6667, 0.6667, 0.4346], ["Si", 0.8333, 0.0, 0.4346], ["Si", 0.6667, 0.1667, 0.4346], ["Si", 0.8333, 0.5, 0.4346], ["Si", 0.0, 0.8333, 0.4346], ["Si", 0.0, 0.3333, 0.4346], ["C", 1.0, 0.5, 0.421], ["C", 0.1667, 0.8333, 0.421], ["C", 0.0, 0.0, 0.421], ["C", 0.1667, 0.3333, 0.421], ["C", 0.3333, 0.6667, 0.421], ["C", 0.3333, 0.1667, 0.421], ["C", 0.5, 0.5, 0.421], ["C", 0.6667, 0.8333, 0.421], ["C", 0.5, 1.0, 0.421], ["C", 0.6667, 0.3333, 0.421], ["C", 0.8333, 0.6667, 0.421], ["C", 0.8333, 0.1667, 0.421], ["Si", 1.0, 0.5, 0.3795], ["Si", 0.1667, 0.8333, 0.3795], ["Si", 0.0, 0.0, 0.3795], ["Si", 0.1667, 0.3333, 0.3795], ["Si", 0.3333, 0.6667, 0.3795], ["Si", 0.3333, 0.1667, 0.3795], ["Si", 0.5, 0.5, 0.3795], ["Si", 0.6667, 0.8333, 0.3795], ["Si", 0.5, 1.0, 0.3795], ["Si", 0.6667, 0.3333, 0.3795], ["Si", 0.8333, 0.6667, 0.3795], ["Si", 0.8333, 0.1667, 0.3795], ["C", 0.1667, 0.6667, 0.3657], ["C", 0.3333, 0.0, 0.3657], ["C", 0.1667, 0.1667, 0.3657], ["C", 0.3333, 0.5, 0.3657], ["C", 0.5, 0.8333, 0.3657], ["C", 0.5, 0.3333, 0.3657], ["C", 0.6667, 0.6667, 0.3657], ["C", 0.8333, 0.0, 0.3657], ["C", 0.6667, 0.1667, 0.3657], ["C", 0.8333, 0.5, 0.3657], ["C", 0.0, 0.8333, 0.3657], ["C", 0.0, 0.3333, 0.3657], ["H", 0.1667, 0.6667, 0.3423], ["H", 0.3333, 0.0, 0.3423], ["H", 0.1667, 0.1667, 0.3423], ["H", 0.3333, 0.5, 0.3423], ["H", 0.5, 0.8333, 0.3423], ["H", 0.5, 0.3333, 0.3423], ["H", 0.6667, 0.6667, 0.3423], ["H", 0.8333, 0.0, 0.3423], ["H", 0.6667, 0.1667, 0.3423], ["H", 0.8333, 0.5, 0.3423], ["H", 0.0, 0.8333, 0.3423], ["H", 0.0, 0.3333, 0.3423], ["Si", 0.0018, 0.4965, 0.0], ["Si", 0.1685, 0.8295, 0.9994], ["Si", 0.9957, 0.9947, 0.9993], ["Si", 0.1708, 0.3376, 0.0016], ["Si", 0.3354, 0.6637, 0.9999], ["Si", 0.3286, 0.1647, 0.9998], ["Si", 0.4953, 0.4963, 0.9994], ["Si", 0.6688, 0.8337, 0.9991], ["Si", 0.4993, 0.0015, 0.999], ["Si", 0.6622, 0.33, 0.9995], ["Si", 0.8326, 0.6667, 0.0032], ["Si", 0.8389, 0.1666, 0.9984], ["C", 0.1686, 0.6647, 0.0132], ["C", 0.3321, 0.9986, 0.0131], ["C", 0.1621, 0.1639, 0.0129], ["C", 0.3357, 0.5012, 0.0151], ["C", 0.5004, 0.8341, 0.0122], ["C", 0.4975, 0.3315, 0.0133], ["C", 0.6633, 0.6637, 0.0138], ["C", 0.8337, 0.9988, 0.0138], ["C", 0.6686, 0.1662, 0.0123], ["C", 0.8321, 0.4976, 0.0131], ["C", 0.0031, 0.833, 0.0137], ["C", 0.0015, 0.3324, 0.0142], ["Si", 0.1674, 0.6662, 0.0549], ["Si", 0.3331, 0.9996, 0.0548], ["Si", 0.1649, 0.1655, 0.0549], ["Si", 0.334, 0.5006, 0.0557], ["Si", 0.5002, 0.8337, 0.0545], ["Si", 0.4996, 0.3332, 0.0549], ["Si", 0.6651, 0.6658, 0.0552], ["Si", 0.8336, 0.0001, 0.0549], ["Si", 0.6671, 0.1664, 0.0544], ["Si", 0.8327, 0.4989, 0.0551], ["Si", 0.0013, 0.8341, 0.0553], ["Si", 0.0001, 0.3329, 0.0552], ["C", 0.1667, 0.5, 0.0688], ["C", 0.3333, 0.8333, 0.0688], ["C", 0.1667, 1.0, 0.0688], ["C", 0.3333, 0.3333, 0.0688], ["C", 0.5, 0.6667, 0.0688], ["C", 0.5, 0.1667, 0.0688], ["C", 0.6667, 0.5, 0.0688], ["C", 0.8333, 0.8333, 0.0688], ["C", 0.6667, 1.0, 0.0688], ["C", 0.8333, 0.3333, 0.0688], ["C", 0.0, 0.6667, 0.0688], ["C", 0.0, 0.1667, 0.0688], ["Si", 0.1667, 0.5, 0.1103], ["Si", 0.3333, 0.8333, 0.1103], ["Si", 0.1667, 1.0, 0.1103], ["Si", 0.3333, 0.3333, 0.1103], ["Si", 0.5, 0.6667, 0.1103], ["Si", 0.5, 0.1667, 0.1103], ["Si", 0.6667, 0.5, 0.1103], ["Si", 0.8333, 0.8333, 0.1103], ["Si", 0.6667, 1.0, 0.1103], ["Si", 0.8333, 0.3333, 0.1103], ["Si", 0.0, 0.6667, 0.1103], ["Si", 0.0, 0.1667, 0.1103], ["C", 0.1667, 0.6667, 0.1241], ["C", 0.3333, 0.0, 0.1241], ["C", 0.1667, 0.1667, 0.1241], ["C", 0.3333, 0.5, 0.1241], ["C", 0.5, 0.8333, 0.1241], ["C", 0.5, 0.3333, 0.1241], ["C", 0.6667, 0.6667, 0.1241], ["C", 0.8333, 0.0, 0.1241], ["C", 0.6667, 0.1667, 0.1241], ["C", 0.8333, 0.5, 0.1241], ["C", 0.0, 0.8333, 0.1241], ["C", 0.0, 0.3333, 0.1241], ["Si", 0.1667, 0.6667, 0.1654], ["Si", 0.3333, 0.0, 0.1654], ["Si", 0.1667, 0.1667, 0.1654], ["Si", 0.3333, 0.5, 0.1654], ["Si", 0.5, 0.8333, 0.1654], ["Si", 0.5, 0.3333, 0.1654], ["Si", 0.6667, 0.6667, 0.1654], ["Si", 0.8333, 0.0, 0.1654], ["Si", 0.6667, 0.1667, 0.1654], ["Si", 0.8333, 0.5, 0.1654], ["Si", 0.0, 0.8333, 0.1654], ["Si", 0.0, 0.3333, 0.1654], ["C", 1.0, 0.5, 0.1791], ["C", 0.1667, 0.8333, 0.1791], ["C", 0.0, 0.0, 0.1791], ["C", 0.1667, 0.3333, 0.1791], ["C", 0.3333, 0.6667, 0.1791], ["C", 0.3333, 0.1667, 0.1791], ["C", 0.5, 0.5, 0.1791], ["C", 0.6667, 0.8333, 0.1791], ["C", 0.5, 1.0, 0.1791], ["C", 0.6667, 0.3333, 0.1791], ["C", 0.8333, 0.6667, 0.1791], ["C", 0.8333, 0.1667, 0.1791], ["Si", 1.0, 0.5, 0.2205], ["Si", 0.1667, 0.8333, 0.2205], ["Si", 0.0, 0.0, 0.2205], ["Si", 0.1667, 0.3333, 0.2205], ["Si", 0.3333, 0.6667, 0.2205], ["Si", 0.3333, 0.1667, 0.2205], ["Si", 0.5, 0.5, 0.2205], ["Si", 0.6667, 0.8333, 0.2205], ["Si", 0.5, 1.0, 0.2205], ["Si", 0.6667, 0.3333, 0.2205], ["Si", 0.8333, 0.6667, 0.2205], ["Si", 0.8333, 0.1667, 0.2205], ["C", 0.1667, 0.6667, 0.2343], ["C", 0.3333, 0.0, 0.2343], ["C", 0.1667, 0.1667, 0.2343], ["C", 0.3333, 0.5, 0.2343], ["C", 0.5, 0.8333, 0.2343], ["C", 0.5, 0.3333, 0.2343], ["C", 0.6667, 0.6667, 0.2343], ["C", 0.8333, 0.0, 0.2343], ["C", 0.6667, 0.1667, 0.2343], ["C", 0.8333, 0.5, 0.2343], ["C", 0.0, 0.8333, 0.2343], ["C", 0.0, 0.3333, 0.2343], ["H", 0.1667, 0.6667, 0.2578], ["H", 0.3333, 0.0, 0.2578], ["H", 0.1667, 0.1667, 0.2578], ["H", 0.3333, 0.5, 0.2578], ["H", 0.5, 0.8333, 0.2578], ["H", 0.5, 0.3333, 0.2578], ["H", 0.6667, 0.6667, 0.2578], ["H", 0.8333, 0.0, 0.2578], ["H", 0.6667, 0.1667, 0.2578], ["H", 0.8333, 0.5, 0.2578], ["H", 0.0, 0.8333, 0.2578], ["H", 0.0, 0.3333, 0.2578], ["O", 0.3484, 0.6524, 0.9632], ["O", 0.0615, 0.0854, 0.8949], ["Y", 0.8595, 0.0443, 0.8606], ["Si", 0.1779, 0.6769, 0.6476], ["O", 0.8405, 0.1872, 0.7371], ["N", 0.3361, 0.105, 0.7706], ["Y", 0.476, 0.0223, 0.8567], ["Y", 0.8074, 0.7704, 0.7943], ["Y", 0.2269, 0.5979, 0.8805], ["Si", 0.02, 0.8757, 0.7114], ["Si", 0.5893, 0.4415, 0.7903], ["O", 0.8961, 0.6789, 0.8287], ["Y", 0.0562, 0.5511, 0.713], ["O", 0.0179, 0.3567, 0.6879], ["O", 0.3123, 0.0303, 0.8279], ["N", 0.684, 0.8328, 0.9619], ["O", 0.8361, 0.6817, 0.9667], ["O", 0.6318, 0.577, 0.8743], ["O", 0.7639, 0.3815, 0.8982], ["O", 0.5887, 0.0943, 0.9034], ["O", 0.3151, 0.7894, 0.9142], ["Si", 0.8225, 0.8151, 0.9492], ["O", 0.6033, 0.184, 0.7483], ["O", 0.7196, 0.8963, 0.8204], ["Si", 0.6631, 0.5102, 0.649], ["Si", 0.2007, 0.5479, 0.7794], ["Si", 0.4301, 0.126, 0.803], ["O", 0.8806, 0.2006, 0.8991], ["O", 0.6736, 0.6947, 0.7511], ["O", 0.223, 0.9713, 0.9173], ["O", 0.5204, 0.5116, 0.6352], ["N", 0.2913, 0.1418, 0.6406], ["O", 0.1969, 0.3623, 0.9659], ["Y", 0.4879, 0.1791, 0.6662], ["Y", 0.4675, 0.1686, 0.935], ["Si", 0.7339, 0.2359, 0.7218], ["O", 0.0592, 0.9043, 0.7903], ["O", 0.3193, 0.6747, 0.6345], ["O", 0.1874, 0.42, 0.8022], ["Y", 0.6643, 0.9703, 0.6679], ["O", 0.816, 0.4104, 0.7215], ["Si", 0.7476, 0.2254, 0.8901], ["N", 0.5253, 0.3023, 0.8146], ["O", 0.1131, 0.9327, 0.6822], ["O", 0.4144, 0.201, 0.7114], ["O", 0.5644, 0.5634, 0.8075], ["O", 0.8105, 0.6499, 0.6357], ["N", 0.6551, 0.3527, 0.6387], ["Y", 0.0355, 0.2117, 0.9332], ["O", 0.1541, 0.4734, 0.747], ["O", 0.1108, 0.1758, 0.7763], ["O", 0.5235, 0.3825, 0.7566], ["Y", 0.7171, 0.0675, 0.7781], ["O", 0.1524, 0.3442, 0.6357], ["O", 0.4872, 0.6355, 0.918], ["O", 0.0327, 0.5656, 0.8544], ["O", 0.9976, 0.9853, 0.6346], ["Y", 0.4416, 0.394, 0.8529], ["Y", 0.7359, 0.5621, 0.7251], ["O", 0.0394, 0.6755, 0.914], ["Si", 0.6385, 0.6966, 0.8982], ["O", 0.9982, 0.4915, 0.9646], ["O", 0.6602, 0.1555, 0.6922], ["N", 0.0673, 0.1531, 0.6798], ["Y", 0.8882, 0.4585, 0.8151], ["Y", 0.0595, 0.2297, 0.7241], ["Si", 0.1848, 0.808, 0.9284], ["O", 0.3466, 0.795, 0.8486], ["O", 0.8528, 0.8458, 0.7093], ["O", 0.0829, 0.596, 0.7911], ["Y", 0.8452, 0.5084, 0.9405], ["Y", 0.4788, 0.712, 0.8233], ["O", 0.9899, 0.7205, 0.724], ["O", 0.4941, 0.0069, 0.9625], ["O", 0.8234, 0.952, 0.7616], ["O", 0.975, 0.9682, 0.9618], ["Si", 0.1287, 0.0598, 0.6584], ["O", 0.3454, 0.1704, 0.8808], ["O", 0.9088, 0.2511, 0.7983], ["O", 0.1698, 0.8143, 0.6342], ["O", 0.8616, 0.1709, 0.9632], ["O", 0.7629, 0.5207, 0.783], ["O", 0.1713, 0.8167, 0.9634], ["O", 0.3585, 0.686, 0.7845], ["O", 0.536, 0.0541, 0.8056], ["Si", 0.3455, 0.5126, 0.945], ["O", 0.3213, 0.1645, 0.9645], ["O", 0.6507, 0.5146, 0.684], ["O", 0.727, 0.1778, 0.8554], ["O", 0.6504, 0.8491, 0.8855], ["O", 0.0989, 0.0128, 0.7355], ["Si", 0.7368, 0.8483, 0.7332], ["O", 0.6358, 0.8905, 0.7156], ["Y", 0.5403, 0.8716, 0.9316], ["Si", 0.1775, 0.0331, 0.8877], ["Si", 0.0255, 0.2625, 0.6598], ["O", 0.0301, 0.5304, 0.6356], ["O", 0.8671, 0.1758, 0.64], ["Si", 0.4611, 0.2124, 0.7441], ["O", 0.2293, 0.4432, 0.9169], ["O", 0.1933, 0.6889, 0.6821], ["O", 0.4702, 0.4877, 0.963], ["O", 0.6671, 0.8387, 0.6356], ["O", 0.0977, 0.8893, 0.8667], ["O", 0.3566, 0.5349, 0.8544], ["O", 0.6527, 0.3309, 0.9629], ["Si", 0.0623, 0.2503, 0.8035], ["Si", 0.1513, 0.0438, 0.7698], ["N", 0.8017, 0.7472, 0.9148], ["Y", 0.8975, 0.6629, 0.8759], ["Y", 0.1425, 0.7966, 0.8237], ["O", 0.0499, 0.1697, 0.8337], ["O", 0.5156, 0.0119, 0.6389]]}, "definitions": "The barrier for holes is the channel's valence edge less the insulator's, and that for electrons is the insulator's conduction edge less the channel's. By our own rule, the glass's valence edge passes over one filled level for every 20 anions, which in oxides usually puts it 0.2 to 0.7 eV under the highest, and with nitrogen can put it further. Its conduction edge passes over up to as many empty levels that are spread over fewer than ten atoms.", "run_times": ["r²SCAN and HSE06 on the channel's crystal (8 atoms): 8 s on 16 vCPUs (Intel Xeon).", "melt, quench and vibrations of the glass with PET-MAD, 6 runs (112 atoms): 2,660 to 3,033 s each on 4 vCPUs (AMD EPYC).", "r²SCAN relaxation of the glass in the DFT code, 6 runs (112 atoms): 192 to 630 s each on 16 vCPUs (AMD EPYC, Intel Xeon).", "levels of the glass in the DFT code, once with HSE06 and twice with dielectric-dependent PBE0, 6 runs (112 atoms): 183 to 418 s each on 16 vCPUs (AMD EPYC, Intel Xeon).", "melt and quench of the insulator on the channel with PET-MAD, 10 runs (281 atoms): 940 to 2,729 s each on 16 vCPUs (AMD EPYC, Intel Xeon).", "r²SCAN relaxation of the stack in the DFT code, 10 runs (377 atoms): 200 to 471 s each on 16 vCPUs (AMD EPYC, Intel Xeon)."]}